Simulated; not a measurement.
{"formula": "TiNi", "space_group": "Pm-3m", "property": "relaxed structure and ground state", "method": {"name": "vdW-DF3-opt2", "program": "VASP 6.6.1", "in_general": "The crystal is relaxed with density functional theory in VASP, a plane-wave PAW code, using vdW-DF3-opt2, a nonlocal van der Waals functional, with spin. DFT starts from a learned potential's guess (PET-MAD or PET-OMat) where that lies near the starting structure, and from the starting structure too where the guess goes far. A few collinear magnetic orders are tried wherever a moment survives, and the relaxation keeps the starting symmetry unless such an order lowers it. All this is at 0 K, for perfectly ordered crystals, without zero-point energy, spin–orbit coupling or a Hubbard U. VASP gives the energies, forces and stresses, and our own optimiser moves the atoms and the cell, with the stress corrected for the finite cutoff."}, "values": {"volume_Å3_per_atom": 13.28, "density_g_per_cm3": 6.66, "formation_energy_eV_per_atom": -0.375, "band_gap_eV": 0.0, "magnetic_order": "none"}, "structure": {"cell": {"a": 2.984}, "sites": [["Ti", "1a", 0, 0, 0], ["Ni", "1b", 0.5, 0.5, 0.5]], "relaxed_in": "vdW-DF3-opt2", "starting_structure": "a calculated one from the Materials Project", "before_relaxation": {"space_group": "Pm-3m", "cell": {"a": 2.988}, "sites": [["Ti", "1a", 0, 0, 0], ["Ni", "1b", 0.5, 0.5, 0.5]]}}, "notes_on_the_results": {"notes": ["Relaxed TiNi: space group Pm-3m, 2 atoms in the primitive cell, 13.28 Å³ per atom, 6.66 g/cm³", "Neighbours: Ti has 8 Ni at 2.58 Å and 6 Ti at 2.98 Å. Ni has 8 Ti at 2.58 Å and 6 Ni at 2.98 Å.", "Formation energy: −0.375 eV per atom, from ω-Ti (space group P6/mmm; vdW-DF3-opt2 puts this form 12 meV per atom lower than hcp Ti) and ferromagnetic fcc Ni (space group Fm-3m).", "Magnetism: no moments. No lower state came from starting with parallel or opposed spins.", "Band gap (vdW-DF3-opt2): none, so it is a metal. The density of states at the Fermi level, averaged over about 0.1 eV, is 1.38 per eV per atom."]}, "run_times": {"this_calculation": ["VASP, vdW-DF3-opt2 single point, 13 runs (light settings): from 15 s (2 atoms, 1,458 k-points) to 78 s (4 atoms, 1,024 k-points, spin-polarised) on 16 vCPUs, summing to 8.4 min.", "The learned potential PET-OMat, finite-difference Hessian to precondition DFT's relaxation, 2 runs (2 atoms): 9 to 10 s each on 4 vCPUs (AMD EPYC).", "VASP, vdW-DF3-opt2 relaxation, 2 runs (2 atoms): 52 s (4,394 k-points, 3 steps) and 68 s (13×13×13 k-mesh, 2 steps) on 16 vCPUs (AMD EPYC).", "VASP, vdW-DF3-opt2 single point with band energies (2 atoms, 13×13×13 k-mesh, bands at 146 k-points): 38 s on 16 vCPUs (AMD EPYC).", "Together these used 3.0 vCPU-hours."]}}